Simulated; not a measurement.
{"formula": "CaAg2RuF8", "space_group": "P2/m", "property": "magnetic ground state among collinear orders", "method": {"name": "r²SCAN", "program": "dft", "known_error": "On insulators without a U in our tests, it told rightly whether a magnet has a net moment or is an antiferromagnet in 124 of 135, missed measured ordered moments by 0.4 μB on average, and gave an order to 9 of 22 that really have none. Its competing phases and elements may have used any of our builds. Put on one zero, their energies agreed within 0.13 meV per atom in nine of ten, but about one magnetic run in fifty ended in another state."}, "notes": ["The moments are spins alone, and a site's is that within a sphere whose radius is about 0.4 of its atom's shortest bond. That holds only a third to three quarters of a 4d or 5d ion's spin.", "A label such as F2 counts that element's sites, in the structure's order."], "caution": "Some of these results are doubtful; see the notes after them.", "values": {"magnetic_order": "antiferromagnetic", "kind_of_order_is_decided_in_this_method": true, "net_moment_μB_per_formula_unit": 0.0, "site_moments_μB": {"Ru": [1.11, -1.11], "F2": [0.11, -0.11]}, "list_of_orders": [{"order": "the ground state's order (spins opposed in all of the Ru–Ru pairs at 4.36 Å, none at 5.66 Å and all at 7.06 Å)", "energy_meV_per_magnetic_atom": -2.0}, {"order": "spins opposed in all of the Ru–Ru pairs at 4.36 Å, none at 5.66 Å and none at 7.06 Å", "energy_meV_per_magnetic_atom": -1.7}, {"order": "spins opposed in none of the Ru–Ru pairs at 4.36 Å, all at 5.66 Å and all at 7.06 Å", "energy_meV_per_magnetic_atom": -0.9}, {"order": "spins opposed in none of the Ru–Ru pairs at 4.36 Å, all at 5.66 Å and none at 7.06 Å", "energy_meV_per_magnetic_atom": -0.7}, {"order": "parallel spins", "energy_meV_per_magnetic_atom": 0}]}, "structure": {"cell": {"a": 4.362, "b": 7.057, "c": 5.662, "beta": 94.44}, "sites": [["Ag", "2i", 0, 0.2517, 0], ["Ca", "1g", 0.5, 0, 0.5], ["Ru", "1h", 0.5, 0.5, 0.5], ["F", "2m", 0.0698, 0, 0.2659], ["F", "2n", 0.1357, 0.5, 0.2971], ["F", "4o", 0.3849, 0.2872, 0.6996]], "relaxed_in": "r²SCAN", "starting_structure": "a calculated one from the Alexandria database"}, "ground_state": {"method": "r²SCAN", "program": "dft", "energy_above_hull_meV_per_atom": 64}, "notes_on_the_results": {"notes": ["By their coarse meshes of k-points, the list's energies can be several meV off.", "The crystal's relaxation moved far from the starting structure.", "Spins are opposed in all of the Ru–Ru pairs at 4.36 Å and in none at 5.66 Å. The spins form alternating (110) layers, 3.7 Å apart.", "This is the lowest state found from 13 collinear starts. The list's distances and energies, per Ru, are from rougher runs with fewer k-points, on the structure relaxed from parallel spins. With the two compared states relaxed and with the full k-points, this state lies 2.0 meV per Ru below parallel spins. The list leaves out further states, from −0.4 up.", "Without a U, the gap in r²SCAN of a compound with moments on an open d shell can be several times too narrow.", "The ground state leaves out spin–orbit coupling, which is strong on Ru, and can change or remove the moments, and with them the order and any gap."]}}